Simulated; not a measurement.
{"formula": "Ca2Ag3F8", "space_group": "C2/m", "property": "magnetic moments under pressure", "method": {"name": "r²SCAN, from cells of slightly less and more volume with the shape and atoms relaxed, at 0 K", "program": "dft", "known_error": "In our tests of r²SCAN on three strongly magnetic metals, the net moment's fall with pressure was within 12% of the measured one in two of them, but three times too small in YFe₂, and in 29 crystals whose d ln m/d ln V was 1 or more, another meta-GGA found no magnetic order in half, and typically differed by a factor of two in the rest."}, "notes": ["The remaining notes are on the crystal's structure and ground state.", "Without a U, r²SCAN can turn an insulating oxide or halide with moments into a metal.", "r²SCAN can give a metal moments that are too large, or that the real one lacks, and can choose the wrong order."], "caution": "The crystal's structure or ground state is in some doubt; see the notes after the results.", "values": {"log_moment_slope_with_log_volume": 0.18, "hydrostatic_bulk_modulus_GPa": 65.0}, "structure": {"cell": {"a": 11.697, "b": 8.147, "c": 3.794, "beta": 97.08}, "sites": [["Ag", "2a", 0, 0, 0], ["Ag", "4h", 0, 0.2682, 0.5], ["Ca", "4i", 0.2665, 0, 0.9969], ["F", "4i", 0.1444, 0, 0.4548], ["F", "4i", 0.3782, 0, 0.5459], ["F", "8j", 0.1335, 0.2474, 0.9496]], "relaxed_in": "r²SCAN", "starting_structure": "a calculated one from the Alexandria database"}, "ground_state": {"method": "r²SCAN", "program": "dft", "energy_above_hull_meV_per_atom": 93, "magnetic_order": "ferromagnetic", "kind_of_order_is_decided_in_this_method": false}, "notes_on_the_results": {"notes": ["With 2% less and more volume (steps of 0.02 in ln V), and the shape and atoms relaxed, in the same magnetic order, the pressure changes by +1.40 and −1.20 GPa, which is a bulk modulus of 65.0 GPa. Each 1% of volume changes a by 0.51%, b by 0.23% and c by 0.36%, and the angles too.", "The integral of the spin density's size, which is 0.08 μB per atom, changes by −0.37% when squeezed and by +0.36% when stretched, so d ln m/d ln V is 0.18. The net moment doesn't change.", "The remaining notes are on the crystal's structure and ground state.", "The magnetic order is undecided, since the lowest states are too close to rank with confidence."]}, "run_times": {"this_property": ["r²SCAN relaxation in a fixed cell, 7 runs (13 atoms, 504 k-points, spin-polarised): from 34 s (1 step) to 1.7 min (5 steps) on 16 vCPUs (Intel Xeon), summing to 7.8 min."]}}